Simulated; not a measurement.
{"formula": "SrCa2IrO6", "space_group": "P2_1/c", "property": "band gap", "method": {"name": "HSE06, without phonons or spin–orbit coupling", "program": "dft", "known_error": "In our one test on a magnet of a 4d or 5d metal HSE06's gap was about 2 eV wider than the measured one, and in 44 magnetic insulators of 3d metals it missed by 0.7 eV on average."}, "notes": ["Whether the gap is direct is judged in the zone of the magnetic cell, which is twice as large as the crystal's primitive cell and folds its bands.", "Spin–orbit coupling, which is left out, may change this gap.", "The remaining notes are on the crystal's structure and ground state.", "The magnetic orders were compared without spin–orbit coupling, which is strong on Ir, and can change which is lowest.", "r²SCAN can choose the wrong magnetic order, or give one to a crystal that really has none."], "caution": "The crystal's structure or ground state is in some doubt; see the notes after the results.", "values": {"band_gap_eV": 2.21, "gap_type": "direct", "least_direct_gap_eV": 2.21, "band_gap_with_spin_orbit_eV": null}, "structure": {"cell": {"a": 5.574, "b": 6.012, "c": 9.799, "beta": 123.74}, "sites": [["Sr", "2a", 0, 0, 0], ["Ca", "4e", 0.2175, 0.0495, 0.7293], ["Ir", "2d", 0.5, 0, 0.5], ["O", "4e", 0.1735, 0.1617, 0.4637], ["O", "4e", 0.2518, 0.7393, 0.4052], ["O", "4e", 0.4095, 0.0891, 0.2856]], "relaxed_in": "r²SCAN", "starting_structure": "a calculated one from the Alexandria database"}, "ground_state": {"method": "r²SCAN", "program": "dft", "energy_above_hull_meV_per_atom": 72, "band_gap_eV": 1.01, "band_gap_with_spin_orbit_eV": 0.81, "magnetic_order": "antiferromagnetic"}, "notes_on_the_results": {"notes": ["HSE06 with spin–orbit coupling isn't set up here for magnets. The change that the coupling makes in r²SCAN would leave a gap of 2.01 eV, but what it does to this partly filled shell there needn't hold in HSE06.", "The remaining notes are on the crystal's structure and ground state.", "The ground state's band edges weren't searched for again with spin–orbit coupling, so its gap with that may be too wide."]}, "run_times": {"this_property": ["HSE06 single point with band energies (40 atoms, 18 k-points, bands at 9 k-points, spin-polarised): 59 s on 32 vCPUs (AMD EPYC)."]}}